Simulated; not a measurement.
{"compound": "Pd(C11H11N2)(hfac)", "formula": "C16H12F6N2O2Pd", "g_per_mol": 484.7, "ligands_with_charges_guessed_from_their_bond_lengths": {"C11H11N2": "Cc1cc(C)c(-c2ccccn2)[n-]1, bound by 2 N", "hfac": "FC(F)(F)C(=O)C=C([O-])C(F)(F)F, bound by 2 O"}, "crystal": "The start is a measured structure (at 298 K, Pucci et al., 2009, doi:10.1039/b818603k; COD 7104238). Some of its sites were disordered, and only one of each was kept. As it's used here, it's in P2_1/c and is made of molecules, with 4 C16H12F6N2O2Pd in a primitive cell.", "method": "Plane-wave PAW DFT in VASP 6.6.1, at 520 eV, without spin–orbit coupling. rev-vdW-DF2 relaxed the crystal, with its cell and in its starting symmetry unless a mode at Γ proved clearly unstable, and the free molecule. r²SCAN-D4, r²SCAN+rVV10 and, in all but the dearest crystals, PBE0-D4 are single points on those structures. The compound is taken to stay this crystal and to evaporate whole: melting, other crystal forms, the loss of a ligand and decomposition weren't calculated, so a value doesn't show that it can be sublimed. Each molecule is in a cube that keeps it over 9 Å from its images, with a dipole correction. The crystal's k-mesh is 2×2×1 for its energies, in a primitive cell of 7.1×10.9×21.4 Å, and repeats over at least 10.5 Å for its relaxation. PBE0's exact exchange is cut off at 7 Å in both phases. No larger or smaller molecule was tried in the vapour. Its vibrations weren't calculated, so it has no vapour pressure, and the crystal's stability is untested.", "known_errors": ["In a check against measurements, rev-vdW-DF2 met our marks for enthalpies and temperatures, but missed our mark for changes between like compounds. They're mostly halides, carbonyls, cyclopentadienyls and β-diketonates, with no amide or alkoxide. Some vibrations, single points and gases' shapes were redone after its first scores.", "On 69 measured crystals the enthalpy's mean error was 13% in rev-vdW-DF2, 13% in r²SCAN-D4, 19% in r²SCAN+rVV10 and 11% in PBE0-D4, with biases of +8%, +3%, +17% and +3%. Part of that is the measurements', as two of one compound differ by 13% on average, in the 39 that have several. In rev-vdW-DF2 the change between 92 like pairs was off by 14 kJ/mol (81% of its mean size), with the right sign in 40 of the 53 changes of 10 kJ/mol or more.", "On 29, the kelvins at which a measured pressure is reached were off by 8%, 12%, 8% and 12%, in that order of methods, and the pressures by a mean 1.0, 1.6, 1.0 and 1.7 powers of ten. For the 16 metal-organics, hypothetical packings included, log10 of the calculated pressure over the measured one averaged +1.2, +1.9, +0.1 and +2.4, and 9 M(acac)3's entropies of sublimation were 12 to 20% too high, which r²SCAN+rVV10's high enthalpies offset.", "Hypothetical packings were off by 24% in 25 enthalpies and 15% in 6 temperatures, in rev-vdW-DF2. The worst temperature, ZrBr4's, was off by -44%.", "A second DFT program, our DFT code, repeated 44 early crystals' static energies on the same structures. It differed by a mean 1.5% in r²SCAN+rVV10, but was always lower in rev-vdW-DF2: by 4 to 7% for compounds with carbon, and by up to 18% for halides.", "In small crystals, 680 eV (six tested) or finer grids (five) moved the static energies by 0.6% at most. Another 3 Å on the least vacuum and the mesh's least repeat (eleven) moved them by up to 0.3%, or 2% in SbI3. A larger cell for the vibrations moved six crystals' entropies by up to 1.6%, and their lowest optical modes by up to 7%, but in 39 whose first cell had forces of over 0.04 eV/Å it moved the entropy by up to 6%, and in 17 of those a low mode by 10 to 58%. ", "For a random 30 early molecules of over 35 atoms, a longer search of the gas's shapes, from another seed, gained at most 0.6 kJ/mol (0.3% of the static energy). "], "spin": {"net_unpaired_electrons": "0", "about": "The lowest that was found in r²SCAN, for the molecule in its starting shape. It's held in both phases, with the crystal's molecules parallel.", "others_in_kJ_per_mol_above_it": {"2": 196}}, "sublimation": [{"change": "Pd(C11H11N2)(hfac), crystal → Pd(C11H11N2)(hfac), gas", "static_energy_kJ_per_mol": {"rev-vdW-DF2": 143.6, "r²SCAN-D4": 142.3, "r²SCAN+rVV10": 163.3, "PBE0-D4": 136.4, "range": "26.9 kJ/mol, 18% of their mean size"}, "enthalpy_at_298_K_kJ_per_mol_guessed_as_2RT_less": {"rev-vdW-DF2": 138.7, "r²SCAN-D4": 137.3, "r²SCAN+rVV10": 158.3, "PBE0-D4": 131.5, "range": "26.8 kJ/mol, 19% of their mean size"}}], "parts_of_the_first_static_energy_kJ_per_mol": {"parting_the_rigid_molecules_in_rev-vdW-DF2": 147.1, "their_relaxing_in_the_gas_in_rev-vdW-DF2": -3.5, "the_D4_term_of_r²SCAN-D4": 89.2, "the_D4_term_of_PBE0-D4": 156.0}, "in_rev-vdW-DF2": {"mean_bonds_Å": {"measured": {"Pd–O": 2.021, "Pd–N": 1.987}, "relaxed_crystal": {"Pd–O": 2.025, "Pd–N": 1.993}, "gas": {"Pd–O": 2.015, "Pd–N": 1.989}}, "crystal": {"density_g_per_cm3": 1.983, "short_contacts_between_molecules_Å": {"H···H": 2.18, "F···H": 2.46, "F···C": 3.12, "Pd···C": 3.32}, "space_group": "P2_1/c", "hall_symbol": "-P 2ybc", "cell_Å_and_degrees": [10.874, 21.394, 7.143, 90.0, 102.349, 90.0], "fractional_sites": "Pd 0.7513 0.1800 0.5908; F 0.7948 0.9336 0.5354; F 0.6531 0.9622 0.6967; F 0.6215 0.9804 0.3876; F 0.1523 0.0375 0.8530; F 0.1764 0.1387 0.8243; F 0.1016 0.1017 0.0639; O 0.6991 0.0893 0.5486; O 0.9270 0.1566 0.7333; N 0.5819 0.2080 0.4475; N 0.7778 0.2718 0.6136; C 0.3549 0.2550 0.2469; C 0.3733 0.1902 0.2680; C 0.4503 0.2956 0.3290; C 0.8224 0.3734 0.6666; C 0.9002 0.0448 0.6927; C 0.4887 0.1687 0.3686; C 0.5662 0.2717 0.4323; C 0.6729 0.3066 0.5256; C 0.6985 0.3708 0.5576; C 0.8692 0.3119 0.7000; C 0.7738 0.0436 0.5975; C 0.9645 0.1002 0.7549; C 0.6111 0.4244 0.4948; C 0.9960 0.2925 0.8100; C 0.7108 0.9795 0.5521; C 0.0998 0.0943 0.8730; H 0.2658 0.2734 0.1652; H 0.3001 0.1570 0.2062; H 0.4376 0.3460 0.3144; H 0.8748 0.4156 0.7195; H 0.9498 0.0006 0.7236; H 0.5099 0.1190 0.3881; H 0.6579 0.4691 0.5405; H 0.5263 0.4218 0.5565; H 0.5783 0.4261 0.3377; H 0.9882 0.2571 0.9187; H 0.0466 0.3334 0.8818; H 0.0538 0.2717 0.7165"}, "gas": {"Pd(C11H11N2)(hfac)": {"search": "The learned potential OrbMol-v2 relaxed 16 shaken starts, with any groups turned, and no other isomer tried. DFT relaxed the shape that it has in the crystal's start, and the potential's lowest. They ended within 0.3 kJ/mol.", "ligand_atoms_at_bonding_distance": "Pd has 2 N and 2 O", "dipole_D": 3.54, "structure_Å": "Pd 0.055 0.325 0.278; F -2.958 -3.619 -1.697; F -3.076 -3.176 0.451; F -3.945 -1.782 -1.008; F 1.184 -3.090 -3.657; F 1.936 -1.031 -3.791; F 2.804 -2.425 -2.332; O -1.525 -0.909 0.039; O 1.083 -0.576 -1.195; N -0.861 1.307 1.762; N 1.476 1.639 0.686; C -1.955 2.786 3.826; C -2.679 1.730 3.248; C -0.689 3.089 3.362; C 3.204 3.031 0.988; C -0.598 -2.214 -1.760; C -2.093 1.016 2.217; C -0.123 2.338 2.307; C 1.153 2.518 1.720; C 2.231 3.406 1.925; C 2.720 1.941 0.235; C -1.571 -1.845 -0.827; C 0.634 -1.561 -1.868; C 2.338 4.516 2.922; C 3.426 1.227 -0.867; C -2.896 -2.619 -0.778; C 1.643 -2.038 -2.926; H -2.389 3.368 4.640; H -3.679 1.464 3.589; H -0.114 3.904 3.798; H 4.179 3.495 0.850; H -0.806 -3.045 -2.428; H -2.597 0.185 1.723; H 3.309 5.021 2.826; H 2.256 4.151 3.960; H 1.553 5.278 2.780; H 3.566 0.159 -0.641; H 4.414 1.682 -1.022; H 2.867 1.280 -1.814"}}}, "run_times": ["r²SCAN single point on a molecule, to choose its spin, in VASP, 2 runs (39 atoms): 73 to 169 s each on 16 vCPUs (AMD EPYC).", "rev-vdW-DF2 relaxation of a crystal and its cell in VASP (156 atoms): 2,943 s on 16 vCPUs (AMD EPYC).", "single points on a crystal, up to r²SCAN+rVV10, in VASP (156 atoms): 1,774 s on 16 vCPUs (AMD EPYC).", "single points on a crystal, up to PBE0, in VASP (156 atoms): 5,996 s on 32 vCPUs (AMD EPYC).", "rev-vdW-DF2 single point on a molecule in its crystal's shape, in VASP (39 atoms): 337 s on 16 vCPUs (AMD EPYC).", "a search of a molecule's shapes, with the learned potential OrbMol-v2 (39 atoms): 73 s on 8 vCPUs (AMD EPYC).", "rev-vdW-DF2 relaxation of a molecule in VASP, 2 runs (39 atoms): 1,559 to 2,412 s each on 16 vCPUs (AMD EPYC).", "single points on a molecule, up to r²SCAN+rVV10, in VASP (39 atoms): 544 s on 16 vCPUs (AMD EPYC).", "single points on a molecule, up to PBE0, in VASP (39 atoms): 353 s on 16 vCPUs (Intel Xeon)."]}